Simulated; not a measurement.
{"formula": "Cu2HgSnSe2S2", "space_group": "Fmm2", "property": "relaxed structure and formation energy", "method": {"name": "r²SCAN", "program": "dft", "known_error": "On compounds other than oxides and halides in our tests, it missed measured formation enthalpies by 0.06 eV per atom and volumes by 1.6% on average. Its competing phases and elements may have used any of our builds. Put on one zero, their energies agreed within 0.13 meV per atom in nine of ten, but about one magnetic run in fifty ended in another state."}, "notes": ["A learned potential took the relaxation's first steps, and DFT finished it. No distortion of lower symmetry was looked for, except any that an order of spins or orbitals brings, so the crystal may be unstable against one.", "The hull is built from a list of measured and predicted phases of these elements, in the same method. Most of those were relaxed by a learned potential and then loosely by DFT, which in a few left the potential's cell as it was.", "In our tests the cohesive energies of 22 transition metals missed by 0.4 eV per atom on average, and a compound carries its elements' errors in proportion.", "Our list of phases has no other structure of this formula, so none was compared.", "r²SCAN puts Cu's and Ag's filled d levels too high, so such a compound's gap is typically 0.6 to 1.1 eV too narrow, and can close."], "caution": "Some of these results are doubtful; see the notes after them.", "values": {"formation_energy_eV_per_atom": -0.354, "energy_above_hull_meV_per_atom": 25, "cohesive_energy_eV_per_atom": 3.16, "band_gap_eV": 0.07, "gap_is_direct": true, "least_direct_gap_eV": 0.07, "density_g_per_cm3": 6.05, "volume_Å3_per_atom": 22.95, "magnetic_order": "none", "formation_energy_with_spin_orbit_eV_per_atom": -0.355, "band_gap_with_spin_orbit_eV": 0.0, "states_at_fermi_level_with_spin_orbit_per_eV_per_atom": 0.013, "dimensions_of_bonding": 3, "is_polar": true, "nearest_neighbours_Å": {"Cu–S": 2.3, "Cu–Se": 2.43, "Sn–S": 2.47, "Hg–S": 2.6}, "neighbours": {"Cu": "2 S at 2.30 Å and 2 Se at 2.43 Å [CuS₂Se₂ tetrahedron, angles 104 to 124°]", "Hg": "2 S at 2.60 Å and 2 Se at 2.66 Å [HgS₂Se₂ tetrahedron, angles 103 to 111°]", "Sn": "2 S at 2.47 Å and 2 Se at 2.56 Å [SnS₂Se₂ tetrahedron, angles 101 to 113°]", "Se": "2 Cu at 2.43 Å, 1 Sn at 2.56 Å and 1 Hg at 2.66 Å", "S": "2 Cu at 2.30 Å, 1 Sn at 2.47 Å and 1 Hg at 2.60 Å"}, "shortest_distances_of_other_pairs_Å": {"Cu–Hg": 3.86, "Cu–Sn": 3.88}, "lowest_mixture_of_other_formulas": [{"formula": "Cu3SnS4", "space_group": "I-42m", "share_of_atoms": 0.5, "formation_energy_eV_per_atom": -0.435, "structure_is_from": "Alexandria"}, {"formula": "Cu2HgSnSe4", "space_group": "I-42m", "share_of_atoms": 0.25, "formation_energy_eV_per_atom": -0.333, "structure_is_from": "the Materials Project"}, {"formula": "HgSe", "space_group": "P3_221", "share_of_atoms": 0.188, "formation_energy_eV_per_atom": -0.261, "structure_is_from": "the Materials Project"}, {"formula": "SnSe", "space_group": "Pnma", "share_of_atoms": 0.062, "formation_energy_eV_per_atom": -0.455, "structure_is_from": "the Materials Project"}], "energy_above_that_mixture_meV_per_atom": 25}, "structure": {"cell": {"a": 8.085, "b": 8.092, "c": 11.226}, "sites": [["Cu", "8b", 0.25, 0.25, 0], ["Hg", "4a", 0, 0, 0.2313], ["Sn", "4a", 0, 0, 0.7334], ["Se", "8c", 0, 0.2435, 0.8793], ["S", "8d", 0.2387, 0, 0.5965]], "relaxed_in": "r²SCAN", "before_relaxation": {"source": "a calculated one from the Open Quantum Materials Database", "space_group": "Fmm2", "cell": {"a": 8.163, "b": 8.166, "c": 11.331}, "sites": [["Cu", "8b", 0.25, 0.25, 0], ["Hg", "4a", 0, 0, 0.2335], ["Sn", "4a", 0, 0, 0.7327], ["Se", "8c", 0, 0.243, 0.8807], ["S", "8d", 0.2399, 0, 0.5962]]}}, "notes_on_the_results": {"notes": ["The values with spin–orbit coupling rest on a further run, with no atom moved. All the others leave it out. The states at the Fermi level that it has with the coupling are averaged over about 0.1 eV, and the mesh of k-points doesn't resolve so few.", "With a gap as narrow as this crystal's, r²SCAN can put the wrong valley lowest, as it does in Ge.", "Through its 2 Se and 2 S, Cu shares corners with 4 Cu (Cu–Se/S–Cu 112 to 124°), 4 Hg and 4 Sn. Through its 2 Se and 2 S, Hg shares corners with 8 Cu and 4 Sn. Through its 2 Se and 2 S, Sn shares corners with 8 Cu and 4 Hg.", "The formation energy is relative to fcc Cu, solid Hg, grey Sn, trigonal Se and orthorhombic S₈.", "The HgSe in the mixture lies 5 meV per atom below its usual form, which is in space group F-43m (COD 9000047).", "No lower state came from starting with parallel spins.", "The band gap is direct, at Γ.", "With spin–orbit coupling any gap is at most 0.05 eV."]}, "run_times": {"relaxation_and_ground_state": ["The learned potential PET-MAD, first guess at the structure, which DFT may not use (8 atoms): 12 s on 4 vCPUs (Intel Xeon).", "r²SCAN single point, 6 runs (8 atoms): from 12 s (128 k-points) to 35 s (432 k-points) on 4 vCPUs (AMD EPYC), summing to 2.1 min.", "r²SCAN relaxation (8 atoms, 200 k-points, 4 steps): 10 s on 16 vCPUs (AMD EPYC).", "r²SCAN single point with band energies (8 atoms, 245 k-points, bands at 183 k-points): 15 s on 16 vCPUs (AMD EPYC).", "r²SCAN single point with band energies, 2 runs (8 atoms, 245 k-points): 20 s (bands at 4 k-points) and 20 s (bands at 15 k-points) on 4 vCPUs (AMD EPYC).", "r²SCAN+SOC single point with band energies, 2 runs (8 atoms, 128 k-points): 22 s (bands at 10 k-points) and 22 s (with a search for the band edges over many further k-points) on 16 vCPUs (AMD EPYC).", "r²SCAN+SOC single point with density of states (8 atoms, 5×5×5 k-mesh, 10×10×10 k-mesh for the density of states): 92 s on 16 vCPUs (AMD EPYC).", "Together these used 55 vCPU-minutes."]}}